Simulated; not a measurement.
{"formula": "MgZr4Pd5", "space_group": "P4/mmm", "property": "optical response and colour of a metal", "method": {"name": "r²SCAN", "program": "dft", "known_error": "In our tests on 21 metals, its reflectance near 633 nm missed the measured one by 4 percentage points in the median, but by 19 to 28 in copper, TiN and AuAl₂, and in an earlier test by 38 in VN."}, "notes": ["The spectrum is that of independent particles, without local fields or spin–orbit coupling. The free electrons' damping isn't calculated, but taken as 0.1 eV. The transitions between bands are smeared by 0.1 eV, and their lifetimes, which would smooth peaks and dips, are left out.", "A reflectance is a flat surface's at normal incidence, and the colour is that of its mirror reflection in daylight. They and ε are means over polarisations. The film is free-standing and has that mean ε, and the sunlight is AM1.5G. The sphere is far smaller than the wavelength, and a value for a range is a mean over photon energy. The dip is the lowest clear local minimum from 390 to 750 nm, and its place is only rough.", "The lowest plasmon is taken as the first energy at which ε₁ rises through zero with an ε₂ under 2, or under 5 if that zero is sharp. The strongest peak of energy loss can lie far higher. Over 8 eV ε₁ often grazes zero, so the plasmon can be many eV wide, and another zero could have counted. Its energy hasn't been tested against measurement."], "structure": {"cell": {"a": 3.251, "c": 17.119}, "sites": [["Mg", "1a", 0, 0, 0], ["Zr", "2g", 0, 0, 0.1918], ["Zr", "2g", 0, 0, 0.3975], ["Pd", "1d", 0.5, 0.5, 0.5], ["Pd", "2h", 0.5, 0.5, 0.0944], ["Pd", "2h", 0.5, 0.5, 0.2953]], "relaxed_in": "r²SCAN", "starting_structure": "a calculated one from the Alexandria database"}, "values": {"unscreened_plasma_energy_of_free_electrons_eV": 5.23, "least_unscreened_plasma_energy_over_polarisations_eV": 4.37, "polarisation_of_plasmon_and_onset": "across c", "lowest_plasmon_eV": 11.46, "interband_onset_eV": null, "reflectance_percent": {"450 nm": 31, "550 nm": 51, "633 nm": 67, "650 nm": 69}, "permittivity_at_633_nm": {"ε1": -8.0, "ε2": 8.4}, "dip_in_reflectance": {"wavelength_nm": 420, "reflectance_percent": 28}, "interband_ε2": {"0.5 eV": 97, "0.75 eV": 41, "1 eV": 27, "1.25 eV": 22, "1.5 eV": 15, "2 eV": 7.8, "3 eV": 6.1, "5 eV": 11}, "plasmonic_quality_−ε1/ε2_at_633_nm": 0.96, "colour_CIELAB": {"L*": 78, "a*": 6, "b*": 24, "C*": 25}, "sunlight_absorbed_by_an_opaque_piece_percent": 34, "daylight_through_a_10_nm_film_percent": 48, "width_of_hyperbolic_range_eV": 0.0, "absorption_of_a_small_sphere_in_water_um2_per_um3": {"400 to 700 nm": 28, "700 to 1350 nm": 4.1}, "mean_interband_ε2_from_800_to_2500_nm": 34}, "ground_state": {"method": "r²SCAN", "program": "dft", "energy_above_hull_meV_per_atom": 74, "magnetic_order": "none"}, "notes_on_the_results": {"notes": ["The free electrons' plasma energy is 5.23 eV (5.6 across c and 4.4 along c). The plasmon is given for light polarised across c, where the crystal conducts best. That polarisation's ε₁ first rises through zero at 2.69 eV, but with an ε₂ of 7.1 that is too damped to count as a plasmon. The lowest zero that is sharp, or has little loss, is the plasmon at 11.46 eV.", "Up to 8 eV, the mean ε₂ of the transitions between bands has a local peak of 12 at 4.4 eV. For light polarised across c, the ε₂ of the transitions between bands is already over 1 at 0.3 eV, the lowest energy that is looked at, so no onset is given. A clear window, in which it stays under 1 just above the plasmon, is looked for only where the plasmon lies under 5 eV.", "At 633 nm, by axis, ε is −7.9 + 10i across c and −8.4 + 4.7i along c. Depending on the polarisation, it reflects 63% across c and 74% along c, a contrast of 11 points.", "Between 0.5 and 5 eV, a small sphere of it in water absorbs with its most prominent peak at 2.26 eV, where its cross-section for each volume is 39 μm² per μm³ and ε is −2.7 + 4.1i for the polarisation that absorbs most. By 5 eV that cross-section has risen further, to 47. The sphere's plasmon needs ε₁ near −3.5 and a small ε₂.", "From 4.52 eV to 4.95 eV, ε₁ is negative for one polarisation and positive for another, and that is the widest of several such stretches. But to count as hyperbolic it has to be larger in size than ε₂ in both, and no such range is 0.05 eV wide. Within that stretch it comes nearest at 4.86 eV, where ε is −1.5 + 11i across c and 2.1 + 14i along c."]}, "run_times": {"this_property": ["r²SCAN single point with independent-particle optics (10 atoms, 507 k-points, 176 bands, k·p interpolation between the k-points): 2.6 min on 4 vCPUs (AMD EPYC)."]}}